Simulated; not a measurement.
{"formula": "Fe2As", "space_group": "P4/nmm", "property": "the elastic constants, and the bulk, shear and Young's moduli", "method": {"name": "small strains, starting from the crystal as relaxed in rVV10", "program": "VASP 6.6.1", "run_in": "rVV10", "as_run": ["VASP strained the relaxed crystal, in rVV10."], "by_quantity": ["bulk modulus: rVV10, Hill's mean"], "in_general": "The cell is strained slightly along each independent direction, its atoms are relaxed, and the elastic constants are read from the stresses, in the ground state's own method and magnetic order. The moduli are Hill's means for a dense polycrystal at 0 K. They say how a perfect crystal gives at first, and nothing of when it yields or breaks. Our DFT code, VASP or ABINIT gives the forces and stresses, and our own scripts fit the constants to them. Outside our DFT code they also relax the atoms, and they correct VASP's stress for its cutoff."}, "notes": ["VASP strained the relaxed crystal, in rVV10."], "values": {"bulk_modulus_in_GPa": 134, "shear_modulus_in_GPa": 35, "Young's_modulus_in_GPa": 97}, "structure": {"origin_choice": 2, "cell": {"a": 3.71, "c": 5.79}, "sites": [["Fe", "2a", 0.75, 0.25, 0], ["Fe", "2c", 0.25, 0.25, 0.3052], ["As", "2c", 0.25, 0.25, 0.7284]], "relaxed_in": "rVV10", "starting_structure": "a measured one from the Crystallography Open Database"}, "notes_on_the_results": {"notes": ["Elastic constants in GPa (atoms relaxed under strains of about 2%, x along a and y in the plane of a and b): C₁₁ = 172, C₁₂ = 82.9, C₁₃ = 117, C₃₃ = 286, C₄₄ = 22.8, C₆₆ = 39.6.", "A polycrystal, by Hill's mean: bulk modulus 134 GPa, shear modulus 35.2 GPa, Young's modulus 97.1 GPa, Poisson's ratio 0.38."]}, "run_times": {"this_calculation": ["The learned potential PET-OMat, finite-difference Hessian to precondition DFT's relaxation, 5 runs (6 atoms): 7 to 9 s each on 4 vCPUs (Intel Xeon), summing to 38 s.", "VASP, rVV10 relaxation in a fixed cell for the elastic constants, 5 runs (6 atoms, 3,888 k-points, spin-polarised): from 23 min (3 steps) to 3.9 h (4 steps) on 16 vCPUs, summing to 9.6 h.", "Together these used 154 vCPU-hours."]}}